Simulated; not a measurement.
{"series": "Ions by the loss of OH from Si(OH)(OEt)ₙ, in the gas", "what_changes": "the number of OEt ligands, n", "about": "These values are gathered from the members' own records, and the series may have further members that aren't given here. A pair of members is compared in the methods that have both. The methods disagree on it if two put it in opposite orders, each by more than any stated margin, and it's otherwise too close to tell if one is within that margin. Signs are counted likewise. A percentage is null where the mean size is within the margin. Agreement between methods doesn't show that they're right.", "quantities": [{"quantity": "the threshold at 0 K of dissociative attachment, with the electron on what is lost, in eV", "methods_and_checks": ["A threshold is the least energy that an electron has to bring for the parts at rest, with no barrier or resonance calculated, and a negative one means that the step gives out energy. Single points in PySCF, in a triple-zeta basis with diffuse functions (quadruple zeta for CCSD(T)), on ωB97X-D3(BJ) structures, with a shared spin–orbit shift and, unless the value is vertical, zero-point energy. A member may never have been made. Each ion has the lowest form that any start reached. Other isomers weren't searched for, and may lie lower. Thresholds of attachment aren't checked against measurements."], "members": [{"member": "e⁻ + Si(OH) → Si + OH⁻", "ωB97M-V": 3.39, "PBE0-D3(BJ)": 3.37, "r²SCAN-D4": 3.36, "B2GP-PLYP-D3(BJ)": 3.28, "CCSD(T)": 3.24}, {"member": "e⁻ + Si(OH)(OEt) → Si(OEt) + OH⁻", "ωB97M-V": 3.67, "PBE0-D3(BJ)": 3.55, "r²SCAN-D4": 3.55, "B2GP-PLYP-D3(BJ)": 3.53, "CCSD(T)": 3.55}, {"member": "e⁻ + Si(OH)(OEt)2 → Si(OEt)2 + OH⁻", "ωB97M-V": 1.49, "PBE0-D3(BJ)": 1.82, "r²SCAN-D4": 1.94, "B2GP-PLYP-D3(BJ)": 1.64, "CCSD(T)": 1.57}, {"member": "e⁻ + Si(OH)(OEt)3 → Si(OEt)3 + OH⁻", "ωB97M-V": 4.24, "PBE0-D3(BJ)": 4.06, "r²SCAN-D4": 4.0, "B2GP-PLYP-D3(BJ)": 4.09}], "agreement": {"margin": 0.05, "all methods": {"on_each_member's_sign": {"agree": 4, "disagree": 0}, "on_each_pair's_order": {"agree": 6, "disagree": 0}}, "PBE0-D3(BJ) against ωB97M-V": {"on_each_member's_sign": {"agree": 4, "disagree": 0}, "on_each_pair's_order": {"agree": 6, "disagree": 0}, "mean_difference": 0.0025, "mean_absolute_difference_as_percent_of_the_mean_size": 5.1, "mean_absolute_difference_in_changes_between_members_as_percent_of_their_mean_size": 19.1}, "r²SCAN-D4 against ωB97M-V": {"on_each_member's_sign": {"agree": 4, "disagree": 0}, "on_each_pair's_order": {"agree": 6, "disagree": 0}, "mean_difference": 0.015, "mean_absolute_difference_as_percent_of_the_mean_size": 6.6, "mean_absolute_difference_in_changes_between_members_as_percent_of_their_mean_size": 25.3}, "B2GP-PLYP-D3(BJ) against ωB97M-V": {"on_each_member's_sign": {"agree": 4, "disagree": 0}, "on_each_pair's_order": {"agree": 6, "disagree": 0}, "mean_difference": -0.0625, "mean_absolute_difference_as_percent_of_the_mean_size": 4.3, "mean_absolute_difference_in_changes_between_members_as_percent_of_their_mean_size": 10.9}, "CCSD(T) against ωB97M-V": {"on_each_member's_sign": {"agree": 3, "disagree": 0}, "on_each_pair's_order": {"agree": 3, "disagree": 0}, "mean_difference": -0.0633, "mean_absolute_difference_as_percent_of_the_mean_size": 4.1, "mean_absolute_difference_in_changes_between_members_as_percent_of_their_mean_size": 10.6}}}, {"quantity": "the threshold at 0 K of dissociative ionisation, in eV", "methods_and_checks": ["A threshold is the least energy that an electron has to bring for the parts at rest, with no barrier or resonance calculated, and a negative one means that the step gives out energy. Single points in PySCF, in a triple-zeta basis with diffuse functions (quadruple zeta for CCSD(T)), on ωB97X-D3(BJ) structures, with a shared spin–orbit shift and, unless the value is vertical, zero-point energy. A member may never have been made. Each ion has the lowest form that any start reached. Other isomers weren't searched for, and may lie lower. The check that follows covers only the members that are marked as within it. On 16 measured thresholds of dissociative ionisation (of halomethanes, three hydrides and three carbonyls), ωB97M-V is off by a mean of 0.25 eV (2.1%), which passes the limit of 3% that was set beforehand, as do its trends."], "members": [{"member": "e⁻ + Si(OH) → Si⁺ + OH + 2 e⁻", "ωB97M-V": 12.99, "PBE0-D3(BJ)": 13.15, "r²SCAN-D4": 13.27, "B2GP-PLYP-D3(BJ)": 13.02, "CCSD(T)": 13.14}, {"member": "e⁻ + Si(OH)(OEt) → Si(OEt)⁺ + OH + 2 e⁻", "ωB97M-V": 11.29, "PBE0-D3(BJ)": 11.35, "r²SCAN-D4": 11.4, "B2GP-PLYP-D3(BJ)": 11.3, "CCSD(T)": 11.42}, {"member": "e⁻ + Si(OH)(OEt)2 → Si(OEt)2⁺ + OH + 2 e⁻", "ωB97M-V": 11.57, "PBE0-D3(BJ)": 11.55, "r²SCAN-D4": 11.56, "B2GP-PLYP-D3(BJ)": 11.59, "CCSD(T)": 11.75}, {"member": "e⁻ + Si(OH)(OEt)3 → Si(OEt)3⁺ + OH + 2 e⁻", "ωB97M-V": 11.63, "PBE0-D3(BJ)": 11.52, "r²SCAN-D4": 11.53, "B2GP-PLYP-D3(BJ)": 11.54}], "agreement": {"margin": 0.05, "all methods": {"on_each_member's_sign": {"agree": 4, "disagree": 0}, "on_each_pair's_order": {"agree": 5, "disagree": 0, "too_close_to_tell": 1}}, "PBE0-D3(BJ) against ωB97M-V": {"on_each_member's_sign": {"agree": 4, "disagree": 0}, "on_each_pair's_order": {"agree": 5, "disagree": 0, "too_close_to_tell": 1}, "mean_difference": 0.0225, "mean_absolute_difference_as_percent_of_the_mean_size": 0.7, "mean_absolute_difference_in_changes_between_members_as_percent_of_their_mean_size": 17.2}, "r²SCAN-D4 against ωB97M-V": {"on_each_member's_sign": {"agree": 4, "disagree": 0}, "on_each_pair's_order": {"agree": 5, "disagree": 0, "too_close_to_tell": 1}, "mean_difference": 0.07, "mean_absolute_difference_as_percent_of_the_mean_size": 1.1, "mean_absolute_difference_in_changes_between_members_as_percent_of_their_mean_size": 24.4}, "B2GP-PLYP-D3(BJ) against ωB97M-V": {"on_each_member's_sign": {"agree": 4, "disagree": 0}, "on_each_pair's_order": {"agree": 5, "disagree": 0, "too_close_to_tell": 1}, "mean_difference": -0.0075, "mean_absolute_difference_as_percent_of_the_mean_size": 0.3, "mean_absolute_difference_in_changes_between_members_as_percent_of_their_mean_size": 7.2}, "CCSD(T) against ωB97M-V": {"on_each_member's_sign": {"agree": 3, "disagree": 0}, "on_each_pair's_order": {"agree": 3, "disagree": 0}, "mean_difference": 0.153, "mean_absolute_difference_as_percent_of_the_mean_size": 1.3, "mean_absolute_difference_in_changes_between_members_as_percent_of_their_mean_size": 2.9}}}, {"quantity": "the threshold at 0 K of dissociative attachment, with the electron on what remains, in eV", "methods_and_checks": ["A threshold is the least energy that an electron has to bring for the parts at rest, with no barrier or resonance calculated, and a negative one means that the step gives out energy. Single points in PySCF, in a triple-zeta basis with diffuse functions (quadruple zeta for CCSD(T)), on ωB97X-D3(BJ) structures, with a shared spin–orbit shift and, unless the value is vertical, zero-point energy. A member may never have been made. Each ion has the lowest form that any start reached. Other isomers weren't searched for, and may lie lower. Thresholds of attachment aren't checked against measurements."], "members": [{"member": "e⁻ + Si(OH) → Si⁻ + OH", "ωB97M-V": 3.82, "PBE0-D3(BJ)": 3.51, "r²SCAN-D4": 3.45, "B2GP-PLYP-D3(BJ)": 3.77, "CCSD(T)": 3.62}, {"member": "e⁻ + Si(OH)(OEt) → Si(OEt)⁻ + OH", "ωB97M-V": 5.03, "PBE0-D3(BJ)": 4.58, "r²SCAN-D4": 4.54, "B2GP-PLYP-D3(BJ)": 4.91, "CCSD(T)": 4.89}, {"member": "e⁻ + Si(OH)(OEt)2 → Si(OEt)2⁻ + OH", "ωB97M-V": 3.5, "PBE0-D3(BJ)": 3.48, "r²SCAN-D4": 3.57, "B2GP-PLYP-D3(BJ)": 3.65, "CCSD(T)": 3.57}, {"member": "e⁻ + Si(OH)(OEt)3 → Si(OEt)3⁻ + OH", "ωB97M-V": 4.35, "PBE0-D3(BJ)": 4.3, "r²SCAN-D4": 4.35, "B2GP-PLYP-D3(BJ)": 4.48}], "agreement": {"margin": 0.05, "all methods": {"on_each_member's_sign": {"agree": 4, "disagree": 0}, "on_each_pair's_order": {"agree": 5, "disagree": 1}}, "PBE0-D3(BJ) against ωB97M-V": {"on_each_member's_sign": {"agree": 4, "disagree": 0}, "on_each_pair's_order": {"agree": 5, "disagree": 0, "too_close_to_tell": 1}, "mean_difference": -0.208, "mean_absolute_difference_as_percent_of_the_mean_size": 5.0, "mean_absolute_difference_in_changes_between_members_as_percent_of_their_mean_size": 30.3}, "r²SCAN-D4 against ωB97M-V": {"on_each_member's_sign": {"agree": 4, "disagree": 0}, "on_each_pair's_order": {"agree": 5, "disagree": 1}, "mean_difference": -0.198, "mean_absolute_difference_as_percent_of_the_mean_size": 5.6, "mean_absolute_difference_in_changes_between_members_as_percent_of_their_mean_size": 40.0}, "B2GP-PLYP-D3(BJ) against ωB97M-V": {"on_each_member's_sign": {"agree": 4, "disagree": 0}, "on_each_pair's_order": {"agree": 6, "disagree": 0}, "mean_difference": 0.0275, "mean_absolute_difference_as_percent_of_the_mean_size": 2.7, "mean_absolute_difference_in_changes_between_members_as_percent_of_their_mean_size": 19.3}, "CCSD(T) against ωB97M-V": {"on_each_member's_sign": {"agree": 3, "disagree": 0}, "on_each_pair's_order": {"agree": 2, "disagree": 0, "too_close_to_tell": 1}, "mean_difference": -0.09, "mean_absolute_difference_as_percent_of_the_mean_size": 3.3, "mean_absolute_difference_in_changes_between_members_as_percent_of_their_mean_size": 17.6}}}]}